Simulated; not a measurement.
{"formula": "GdAuPb", "space_group": "F-43m", "property": "Mössbauer parameters", "of": {"nucleus": "197Au"}, "method": {"name": "r²SCAN", "program": "dft", "known_error": "Those of linear gold(I) were 11 to 38% too small, and those of square-planar gold(III) up to 1.9 mm/s off, most of all where the measured one is near zero. These runs use the DFT code's usual PAW data, as the ground state did."}, "notes": ["The hyperfine field rests on the calculated magnetic order, leaves out its orbital and dipolar parts, which can be as large, and isn't given as a value. It has hardly been tested at this nucleus, and may be several times off.", "Spin–orbit coupling is left out, which can move the gradients at and beside Gd, Au and Pb. In our tests it moved some heavy elements' by next to nothing, and Bi's in Bi₂Se₃ by over half.", "The gradients are those of the magnetic state, whose order, uneven filling of the orbitals or slight distortion can give a site a gradient or an asymmetry that the structure's symmetry forbids.", "The line was fitted to shifts from −1.47 to +2.45 mm/s, so one outside that range may be further off.", "The remaining notes are on the crystal's structure and ground state.", "r²SCAN can choose the wrong magnetic order in a metal."], "structure": {"cell": {"a": 6.841}, "sites": [["Gd", "4a", 0, 0, 0], ["Au", "4c", 0.25, 0.25, 0.25], ["Pb", "4b", 0.5, 0.5, 0.5]], "relaxed_in": "r²SCAN", "starting_structure": "a measured one from the Crystallography Open Database"}, "values": {"sites": {"Au": {"isomer_shift_mm_per_s": null, "quadrupole_splitting_mm_per_s": -0.02, "Vzz_1e21_V_per_m2": -0.17, "asymmetry": 0, "Vzz_axis": "along ⟨111⟩ (along its bonds to Gd and Pb)", "contact_hyperfine_field_T": null}}}, "ground_state": {"method": "r²SCAN", "program": "dft", "energy_above_hull_meV_per_atom": 0, "magnetic_order": "antiferromagnetic"}, "notes_on_the_results": {"notes": ["The parameters are for atoms at rest. Velocities are for the γ ray of 77.3 keV. The splitting has the sign of eQVzz, for the ground level's tabulated quadrupole moment Q of +547 mb (Stone, IAEA, INDC(NDS)-0833, 2021).", "At Au the isomer shift comes out as +4.83 mm/s.", "At Au the calculation gives a contact hyperfine field of size 18.1 T.", "By Löwdin's projections in the DFT code, Au's d orbitals hold 9.54 electrons, and dxy + dx²−y² − (dxz + dyz)/2 − dz² is 0.00, with z along the axis of Vzz. These counts move charge from anions to cations, so they compare only between sites with like neighbours, and to about 0.03 electron. A positive imbalance makes Vzz more positive, but uneven p orbitals, which aren't counted, often outweigh it.", "The isomer shift is against a source in Pt, from the density at the nucleus by a straight line that is fitted to the measured shifts of 12 sites. It misses those by nearly a fifth of their range, so the shift isn't given as a value.", "The structure's symmetry would allow no gradient at Au, but the magnetic order, or a distortion too slight to be shown, breaks that symmetry.", "The remaining notes are on the crystal's structure and ground state.", "Spin–orbit coupling takes the ground state's density of states at the Fermi level from 0.02 to 0.06 per eV per atom."]}, "run_times": {"this_property": ["r²SCAN single point with electric field gradients (6 atoms, 2,916 k-points, spin-polarised): 42 s on 16 vCPUs (Intel Xeon).", "r²SCAN single point with electric field gradients on a coarser k-mesh as a check (6 atoms, 1,323 k-points, spin-polarised): 2.4 min on 4 vCPUs (Intel Xeon).", "r²SCAN single point (6 atoms, 1,372 k-points, spin-polarised): 37 s on 16 vCPUs (AMD EPYC).", "Together these used 31 vCPU-minutes."]}}